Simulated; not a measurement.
{"formula": "Nb12RhPt3", "space_group": "Pmmm", "property": "relaxed structure and formation energy", "method": {"name": "r²SCAN", "program": "dft", "known_error": "On alloys and other crystals with few anions or none in our tests, it missed measured formation enthalpies by 0.05 eV per atom and volumes by 1.5% on average. Its competing phases and elements may have used any of our builds. Put on one zero, their energies agreed within 0.13 meV per atom in nine of ten, but about one magnetic run in fifty ended in another state."}, "notes": ["A learned potential took the relaxation's first steps, and DFT finished it. No distortion of lower symmetry was looked for, except any that an order of spins or orbitals brings, so the crystal may be unstable against one.", "The values with spin–orbit coupling rest on a further run, with no atom moved. All the others leave it out.", "The hull is built from a list of measured and predicted phases of these elements, in the same method. Most of those were relaxed by a learned potential and then loosely by DFT, which in a few left the potential's cell as it was.", "In our tests the cohesive energies of 22 transition metals missed by 0.4 eV per atom on average, and a compound carries its elements' errors in proportion.", "The states at the Fermi level are averaged over about 0.1 eV.", "A label such as Nb1 counts that element's sites, in the structure's order.", "The formation energy is relative to bcc Nb, fcc Rh and fcc Pt.", "Our list of phases has no other structure of this formula, so none was compared."], "values": {"formation_energy_eV_per_atom": -0.422, "energy_above_hull_meV_per_atom": 0, "cohesive_energy_eV_per_atom": 6.65, "band_gap_eV": 0.0, "states_at_fermi_level_per_eV_per_atom": 1.1, "unenhanced_sommerfeld_coefficient_mJ_per_K2_per_mol_of_atoms": 2.6, "density_g_per_cm3": 10.86, "volume_Å3_per_atom": 17.23, "magnetic_order": "none", "formation_energy_with_spin_orbit_eV_per_atom": -0.431, "band_gap_with_spin_orbit_eV": 0.0, "states_at_fermi_level_with_spin_orbit_per_eV_per_atom": 1.02, "dimensions_of_bonding": 3, "is_polar": false, "nearest_neighbours_Å": {"Nb–Nb": 2.57, "Nb–Rh": 2.87, "Nb–Pt": 2.88}, "neighbours": {"Nb1 and Nb3": "10 Nb (2 at 2.57 to 2.60 and 8 at 3.15 to 3.16 Å), 2 Rh at 2.88 Å and 2 Pt at 2.89 to 2.90 Å", "Nb2 and Nb4": "10 Nb (2 at 2.58 to 2.59 and 8 at 3.16 to 3.18 Å) and 4 Pt at 2.88 to 2.89 Å", "Nb5": "10 Nb (2 at 2.57 to 2.59 and 8 at 3.15 to 3.18 Å), 1 Rh at 2.87 Å and 3 Pt (2 at 2.89 and 1 at 2.90 Å)", "Rh": "12 Nb (4 at 2.87 and 8 at 2.88 Å) [icosahedron]", "Pt1 and Pt2": "12 Nb at 2.88 to 2.90 Å [icosahedron]"}, "lowest_mixture_of_other_formulas": [{"formula": "Nb3Pt", "space_group": "Pm-3n", "share_of_atoms": 0.5, "formation_energy_eV_per_atom": -0.457, "structure_is_from": "the Materials Project"}, {"formula": "Nb6RhPt", "space_group": "Pm-3", "share_of_atoms": 0.5, "formation_energy_eV_per_atom": -0.388, "structure_is_from": "OQMD"}], "energy_above_that_mixture_meV_per_atom": 0}, "structure": {"cell": {"a": 5.166, "b": 5.164, "c": 10.332}, "sites": [["Nb", "2m", 0, 0.2515, 0], ["Nb", "2n", 0, 0.2498, 0.5], ["Nb", "2s", 0.5, 0, 0.1242], ["Nb", "2s", 0.5, 0, 0.3748], ["Nb", "4x", 0.2508, 0.5, 0.2485], ["Rh", "1f", 0.5, 0.5, 0], ["Pt", "1h", 0.5, 0.5, 0.5], ["Pt", "2q", 0, 0, 0.2504]], "relaxed_in": "r²SCAN", "before_relaxation": {"source": "a guess, made by putting other elements into another crystal's structure, and relaxing or resizing it with learned potentials", "space_group": "Pmmm", "cell": {"a": 5.161, "b": 5.163, "c": 10.333}, "sites": [["Nb", "2m", 0, 0.2519, 0], ["Nb", "2n", 0, 0.2498, 0.5], ["Nb", "2s", 0.5, 0, 0.1239], ["Nb", "2s", 0.5, 0, 0.3748], ["Nb", "4x", 0.2509, 0.5, 0.2478], ["Rh", "1f", 0.5, 0.5, 0], ["Pt", "1h", 0.5, 0.5, 0.5], ["Pt", "2q", 0, 0, 0.2502]]}}, "notes_on_the_results": {"notes": ["The relaxed crystal is itself among the listed phases, one built by analogy with a form of Nb₁₂RhSn₃.", "No lower state came from starting with parallel or opposed spins."]}, "run_times": {"relaxation_and_ground_state": ["The learned potential PET-MAD, first guess at the structure, which DFT may not use (16 atoms): 21 s on 4 vCPUs (AMD EPYC).", "r²SCAN single point, 2 runs (16 atoms): 13 s (144 k-points, light settings) and 26 s (48 k-points, spin-polarised) on 4 vCPUs (AMD EPYC).", "r²SCAN single point, 22 runs (16 atoms): from 10 s to 34 s (both of those: 144 k-points, spin-polarised, light settings) on 16 vCPUs (AMD EPYC), summing to 5.6 min.", "r²SCAN relaxation (16 atoms, 144 k-points, 4 steps): 15 s on 16 vCPUs (AMD EPYC).", "r²SCAN single point with band energies (16 atoms, 180 k-points, bands at 170 k-points): 22 s on 16 vCPUs (AMD EPYC).", "r²SCAN single point with density of states (16 atoms, 64 k-points, 512-point k-mesh for the density of states): 11 s on 16 vCPUs (AMD EPYC).", "r²SCAN+SOC single point with density of states (16 atoms, 64 k-points, 512-point k-mesh for the density of states): 53 s on 16 vCPUs (AMD EPYC).", "Together these used 2.0 vCPU-hours."]}}